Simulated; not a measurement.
{"material": "Fm-3m Ag(111) on P6₃/mmc La(0001)", "family": "joints between two conductors", "design": {"substrate": "La", "film": "Ag", "fit": 1}, "method": "One abrupt interface between two stoichiometric slabs in vacuum, at 0 K, with the film strained to the substrate. Indices are on the axes of each space group's standard setting. Each crystal was relaxed beforehand in r²SCAN+rVV10 in VASP. The learned potential PET-MAD ranked its faces and endings, and with D3 chose the arrangement, and but for magnetic metals and some other magnets set the film's thinning and inner displacements and each slab's far face, which DFT holds as they are. r²SCAN+rVV10 in our DFT code (PAW, 480 eV, dipole correction) relaxed up to 6 Å on each side of the interface, and the same atoms of each slab alone, for up to three pairs of endings. The values are those of the pair with the highest work of separation less the cost of its two cuts, which is the potential's less what the bare slabs gain in DFT.", "check_against_measurements": {"summary": "The works were compared with published values for 30 pairs. The 6 pairs of solid elements, whose values rest on estimated surface energies, were 0.27 J/m² off (root mean square), but the 24 of a metal on a carbide, nitride or boride, mostly measured as liquid drops and then raised by 28% (the median by which the solid metals' calculated surface energies exceed their liquids' measured surface tensions), were 1.3 J/m² too high on average, and their differences hardly beat predicting none (1.15 against 1.26 J/m²). The work functions of 41 faces, nearly all of elements, were 0.31 eV off, and 0.11 eV too low on average. Works between other compounds, and the distance, are unchecked. About a fifth of the library was added after this comparison: most of its magnets, ordered alloys and semimetals, every crystal of over 24 atoms, and those with Pr, Nd or a noble gas.", "properties": {"work of separation": {"bar": "missed, with an error in a change of 1.18 J/m², against a bar of 0.45 and 1.44 for predicting no change", "least_change_taken_as_resolved": "1.45 J/m²"}, "contact potential": {"bar": "missed, with an error in a change of 0.41 eV, against a bar of 0.30 and 0.82 for predicting no change", "least_change_taken_as_resolved": "0.45 eV"}}}, "warnings": ["Nothing tests how far the two crystals would react in time, or whether this interface could be grown. Other faces, endings or oxygen contents can give very different values."], "caution": "Some of these results are doubtful; see the notes after them.", "substrate": {"formula": "La", "space_group": "P6_3/mmc", "lattice_lengths_A": [3.75, 3.75, 11.956], "face": "(0001)", "cells_in_the_ending": 1, "outer_planes_before_relaxing": "La, La at 3.0 Å", "bare_work_function_eV": 3.4}, "film": {"formula": "Ag", "space_group": "Fm-3m", "lattice_lengths_A": [4.083, 4.083, 4.083], "face": "(111)", "cells_in_the_ending": 1, "outer_planes_before_relaxing": "Ag, Ag at 2.4 Å", "note": "The lattice lengths are the unstrained crystal's, and the bare levels the strained film's.", "bare_work_function_eV": 4.52}, "fit": "12 cells of Ag(111) on 7 of La(0001), with [1-21] along [5-4-10], in 85.3 Å² and 88 atoms; the film is strained by −0.8% and −0.8% in the plane and +0.7% along its normal", "values": {"work_of_separation_J_per_m2": 2.25, "shortest_distance_across_A": 2.99, "contact_potential_eV": 1.11}, "standard_errors": {}, "definitions": {"work_of_separation_J_per_m2": "The energy to part the interface into two relaxed slabs, with the film still strained.", "shortest_distance_across_A": "The shortest distance between an atom of the substrate and one of the film.", "contact_potential_eV": "The film's work function less the substrate's, on the bare faces that join."}, "search": ["the learned potential PET-MAD, with D3's dispersion, relaxed 32 placings, and has a work of separation of 2.15 J/m² for this one", "La ends, before relaxing and in one cell of its face, in La, La at 3.0 Å"], "other_endings": [], "bonding": "shortest distance across 2.99 Å (Ag–La, the film's atom first); contacts within 1.17 times their covalent radii and 0.7 Å of both atoms' shortest: Ag–La 23.5 per nm² at 2.99–3.76 Å", "structure": {"cell_A": [[-1.875, 9.743, 0.0], [-7.501, -6.496, 0.0], [0.0, 0.0, 34.56]], "symbols": "La La La La La La La La La La La La La La La La La La La La La La La La La La La La Ag Ag Ag Ag Ag Ag Ag Ag Ag Ag Ag Ag Ag Ag Ag Ag Ag Ag Ag Ag Ag Ag Ag Ag Ag Ag Ag Ag Ag Ag Ag Ag Ag Ag Ag Ag Ag Ag Ag Ag Ag Ag Ag Ag Ag Ag Ag Ag Ag Ag Ag Ag Ag Ag Ag Ag Ag Ag Ag Ag", "substrate_atoms": 28, "positions_from_the_learned_potential_A": [[-5.62, -1.09, 6.92], [-5.61, -3.26, 9.69], [-2.09, -1.1, 12.75], [-4.85, 7.02, 15.34], [-7.5, 2.16, 6.92], [-7.49, -0.01, 9.69], [-3.95, 2.13, 12.85], [-4.89, 0.53, 15.4], [-3.75, 2.16, 6.92], [-3.74, -0.01, 9.69], [-7.72, -4.37, 12.78], [-1.1, 0.51, 15.4], [-5.62, 5.41, 6.92], [-5.61, 3.24, 9.69], [-2.08, 5.38, 12.75], [-2.97, 3.82, 15.42], [-7.5, -4.34, 6.92], [-9.36, 3.24, 9.69], [-5.84, 5.38, 12.74], [-6.72, 3.82, 15.35], [-1.87, 5.41, 6.92], [-1.86, 3.24, 9.69], [-5.84, -1.1, 12.72], [-6.67, -2.73, 15.34], [-1.87, -1.09, 6.92], [-3.74, 6.48, 9.69], [-7.71, 2.14, 12.74], [-8.65, 0.54, 15.33], [-4.86, -3.72, 27.64], [-5.17, -2.09, 25.26], [-3.61, -2.63, 22.9], [-4.86, -3.71, 20.47], [-5.09, -2.07, 18.04], [-1.11, -0.47, 27.64], [-1.42, 1.15, 25.26], [-7.36, -5.88, 22.9], [-1.08, -0.48, 20.53], [-1.43, 1.25, 18.28], [-3.92, 6.57, 27.64], [-2.36, -1.55, 25.26], [-2.67, 7.65, 22.9], [-3.93, 6.56, 20.47], [-2.27, -1.48, 18.09], [-4.86, 3.86, 27.64], [-5.17, 5.48, 25.26], [-3.61, 4.94, 22.9], [-4.9, 3.87, 20.56], [-5.23, 5.4, 18.03], [-7.67, 3.32, 27.64], [-6.11, -4.8, 25.26], [-6.42, 4.4, 22.9], [-7.68, 3.33, 20.48], [-6.17, -4.74, 18.04], [-8.61, 0.61, 27.64], [-8.92, 2.24, 25.26], [-7.36, 1.7, 22.9], [-8.61, 0.61, 20.46], [-8.88, 2.27, 18.04], [-2.05, 4.4, 27.64], [-2.36, 6.03, 25.26], [-8.3, -1.01, 22.9], [-2.05, 4.43, 20.54], [-2.43, 6.0, 18.04], [-5.8, 1.15, 27.64], [-6.11, 2.78, 25.26], [-4.55, 2.24, 22.9], [-5.81, 1.14, 20.55], [-6.09, 2.67, 18.14], [-6.73, -1.55, 27.64], [-7.04, 0.07, 25.26], [-5.48, -0.47, 22.9], [-6.72, -1.55, 20.48], [-7.01, 0.01, 18.05], [-7.67, -4.26, 27.64], [-7.98, -2.64, 25.26], [-6.42, -3.17, 22.9], [-7.65, -4.23, 20.55], [-8.07, -2.59, 18.11], [-2.98, 1.7, 27.64], [-3.29, 3.32, 25.26], [-1.73, 2.78, 22.9], [-2.98, 1.7, 20.63], [-3.37, 3.27, 18.31], [-3.92, -1.01, 27.64], [-4.23, 0.61, 25.26], [-2.67, 0.07, 22.9], [-3.9, -1.05, 20.55], [-4.15, 0.59, 18.29]], "relaxed_positions_A": [[-5.62, -1.09, 6.92], [-5.61, -3.26, 9.69], [-1.97, -1.11, 12.76], [-5.72, 7.71, 15.62], [-7.5, 2.16, 6.92], [-7.49, -0.01, 9.69], [-3.85, 2.15, 12.8], [-5.73, 1.24, 15.62], [-3.75, 2.16, 6.92], [-3.74, -0.01, 9.69], [-7.59, -4.35, 12.79], [-1.95, 1.17, 15.68], [-5.62, 5.41, 6.92], [-5.61, 3.24, 9.69], [-1.97, 5.37, 12.75], [-3.81, 4.5, 15.65], [-7.5, -4.34, 6.92], [-9.36, 3.24, 9.69], [-5.73, 5.37, 12.77], [-7.55, 4.41, 15.64], [-1.87, 5.41, 6.92], [-1.86, 3.24, 9.69], [-5.72, -1.09, 12.74], [-7.52, -2.01, 15.64], [-1.87, -1.09, 6.92], [-3.74, 6.48, 9.69], [-7.61, 2.13, 12.74], [-9.44, 1.17, 15.61], [-5.23, -3.55, 27.95], [-5.54, -1.93, 25.57], [-3.98, -2.47, 23.21], [-5.24, -3.51, 20.81], [-5.59, -1.87, 18.38], [-1.48, -0.3, 27.95], [-1.79, 1.32, 25.57], [-7.73, -5.71, 23.21], [-1.48, -0.31, 20.88], [-1.81, 1.38, 18.65], [-4.29, 6.74, 27.95], [-2.73, -1.38, 25.57], [-3.04, 7.82, 23.21], [-4.32, 6.74, 20.8], [-2.66, -1.33, 18.43], [-5.23, 4.03, 27.95], [-5.54, 5.65, 25.57], [-3.98, 5.11, 23.21], [-5.27, 4.06, 20.82], [-5.6, 5.68, 18.33], [-8.04, 3.49, 27.95], [-6.48, -4.63, 25.57], [-6.8, 4.57, 23.21], [-8.05, 3.51, 20.82], [-6.57, -4.48, 18.46], [-8.98, 0.78, 27.95], [-9.29, 2.4, 25.57], [-7.73, 1.87, 23.21], [-8.99, 0.8, 20.78], [-9.29, 2.55, 18.4], [-2.42, 4.57, 27.95], [-2.73, 6.19, 25.57], [-8.67, -0.84, 23.21], [-2.46, 4.6, 20.86], [-2.81, 6.21, 18.38], [-6.17, 1.32, 27.95], [-6.48, 2.95, 25.57], [-4.92, 2.41, 23.21], [-6.19, 1.34, 20.79], [-6.51, 2.96, 18.36], [-7.11, -1.38, 27.95], [-7.42, 0.24, 25.57], [-5.86, -0.3, 23.21], [-7.12, -1.34, 20.81], [-7.49, 0.27, 18.29], [-8.04, -4.09, 27.95], [-8.35, -2.47, 25.57], [-6.8, -3.01, 23.21], [-8.04, -4.04, 20.91], [-8.51, -2.43, 18.5], [-3.36, 1.86, 27.95], [-3.67, 3.49, 25.57], [-2.11, 2.95, 23.21], [-3.4, 1.87, 20.91], [-3.75, 3.43, 18.52], [-4.29, -0.84, 27.95], [-4.6, 0.78, 25.57], [-3.04, 0.24, 23.21], [-4.3, -0.84, 20.83], [-4.57, 0.74, 18.44]], "largest_force_eV_per_A": 0.057}, "notes_on_the_results": {"warnings": ["The joined cell has rearranged, moving an atom of La in La by 2.2 Å, and another search could end elsewhere.", "Alone, the slab of La has rearranged, moving an atom of La by 2.1 Å, much as in the joined cell. Its bare levels are that slab's, and the work is measured against it."]}, "run_times": ["structure search with the learned potential PET-MAD and D3 (88 atoms): 146 s on 16 vCPUs (AMD EPYC).", "r²SCAN+rVV10 relaxation of a slab in our DFT code, 2 runs (60 to 88 atoms): 57 to 1,307 s each on 16 vCPUs (AMD EPYC, Intel Xeon).", "r²SCAN+rVV10 single point of a slab in our DFT code, 2 runs (60 to 88 atoms): 81 to 342 s each on 16 vCPUs (AMD EPYC).", "r²SCAN+rVV10 relaxation of a slab in our DFT code (28 atoms): 89 s on 16 vCPUs (AMD EPYC).", "r²SCAN+rVV10 single point of a slab in our DFT code (28 atoms): 109 s on 16 vCPUs (AMD EPYC)."]}